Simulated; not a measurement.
{"formula": "Mg6GeO8", "space_group": "Fm-3m", "property": "point defect", "of": {"defect": "interstitial O"}, "method": {"name": "HSE06 supercell at one k-point, with the atoms held where r²SCAN left them after a search in PBEsol, and corrected for its size", "program": "VASP 6.6.1, with our DFT code for the band gap and the permittivities, and pydefect 0.10.1 for the correction", "known_error": "This sort of defect wasn't checked systematically, but donors' levels deeper than 0.1 eV were 0.3 eV from measured ones on average, and anion vacancies' 0.5 eV."}, "notes": ["Each charge's spin was chosen in PBEsol, at a k-point that splits degenerate levels, so a higher one may be the true one. Only its likeliest places were calculated, so a lower one may have been missed. Only the nearest neighbours are listed, so longer bonds may be left out.", "The remaining notes are on the crystal's structure and ground state.", "The gap in r²SCAN is typically 20 to 30% too narrow, by our tests."], "caution": "Some of these results are doubtful; see the notes after them.", "structure": {"cell": {"a": 8.386}, "sites": [["Mg", "24d", 0, 0.25, 0.25], ["Ge", "4a", 0, 0, 0], ["O", "8c", 0.25, 0.25, 0.25], ["O", "24e", 0.2274, 0, 0]], "relaxed_in": "r²SCAN", "starting_structure": "a calculated one from the Alexandria database"}, "values": {"host_band_gap_eV": 6.18, "stable_charges": [2, 1, 0, -1, -2], "transition_levels": [{"charges": "+2/+1", "above_valence_band_eV": 0.85, "below_conduction_band_eV": 5.33}, {"charges": "+1/0", "above_valence_band_eV": 1.37, "below_conduction_band_eV": 4.81}, {"charges": "0/-1", "above_valence_band_eV": 4.6, "below_conduction_band_eV": 1.58}, {"charges": "-1/-2", "above_valence_band_eV": 5.48, "below_conduction_band_eV": 0.7}]}, "ground_state": {"method": "r²SCAN", "program": "our DFT code", "energy_above_hull_meV_per_atom": 11, "magnetic_order": "none"}, "notes_on_the_results": {"notes": ["Charges from +2 to −2 were calculated, in a supercell of 90 atoms whose images lie 10.3 Å apart. There, at one mean-value k-point, away from Γ, VASP relaxed 18 defect structures with PBEsol, and then, with r²SCAN, the best at each charge that the defect held. A relaxation stops, often at its first step in the second functional, once it is predicted to gain under 4 meV more in the first or 8 meV in the second, and that gain is counted. One that runs out of steps may have up to 50 meV left. The size correction (after Kumagai and Oba) uses a static permittivity of 8.7.", "VASP then ran HSE06 on five of the defect's structures and on the perfect cell, with the atoms held. Those are the states that were stable in r²SCAN or might become so, and the hybrid hasn't tested any other charge. The valence-band top is the perfect cell's highest level, moved by r²SCAN's step from its k-point to the true top, and the gap of 6.2 eV is HSE06's by our DFT code.", "As the Fermi level rises through the gap, the defect's charge goes from +2 to +1, then 0, then −1, then −2. (+2/+1) lies 0.85 eV above the valence-band top and 5.33 eV below the conduction-band bottom. (+1/0) lies 1.37 eV above the valence-band top and 4.81 eV below the conduction-band bottom. (0/−1) lies 4.60 eV above the valence-band top and 1.58 eV below the conduction-band bottom. (−1/−2) lies 5.48 eV above the valence-band top and 0.70 eV below the conduction-band bottom.", "Counting from the valence-band top, the study from r²SCAN's energies, in the same gap, has (+2/+1) at 1.11 eV; (+1/0) at 1.53 eV; (0/−1) at 4.51 eV; (−1/−2) at 5.51 eV.", "At a charge of −2, it has 3 Mg at 2.01 Å and 3 O at 2.26 Å. At a charge of −1, with one unpaired electron and 73% of the atoms' spin on one O, it has 2 Mg at 1.96 to 2.34 Å and 2 O at 2.03 to 2.07 Å. At a charge of 0, it has 1 O at 1.47 Å. At a charge of +1, with one unpaired electron and 56% of the atoms' spin on one O, it has 1 O at 1.36 Å. At a charge of +2, with two unpaired electrons and 58% of the atoms' spin on one O, it has 1 O at 1.32 Å.", "At a charge of +2, HSE06 leaves a force of 2.0 eV/Å, net of any in the perfect cell, on an atom, so that state might gain up to some tenths of an eV by relaxing.", "HSE06 often makes so wide a gap too narrow, by a few tenths of an eV or, in the widest, by over 2 eV, so levels may lie further from one edge or both than is given, and one just inside the true gap may be missed."]}, "run_times": {"this_property": ["Our DFT code, r²SCAN single point (15 atoms, 4×4×4 k-mesh): 4 s on 4 vCPUs (AMD EPYC).", "Our DFT code, HSE06 single point with band energies (15 atoms, 4×4×4 k-mesh, bands at 1 k-point): 19 s on 16 vCPUs (AMD EPYC).", "Our DFT code, r²SCAN single point with band energies (15 atoms, 5×5×5 k-mesh, bands at 4 k-points): 4 s on 4 vCPUs (AMD EPYC).", "Our DFT code, r²SCAN DFPT Γ-point phonons, permittivity and Born charges with their ground state (15 atoms, 4×4×4 k-mesh, further k-points of its own for the field's response): 16 s on 16 vCPUs (AMD EPYC).", "pydefect, finite-size charge corrections, 20 runs: 2 to 3 s each on 4 vCPUs (AMD EPYC), summing to 50 s.", "Its runs, timed or not, include those on the perfect crystal, and the semilocal search for the defect's structures."]}}